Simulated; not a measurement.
{"formula": "RbCrOsO6", "space_group": "P312", "property": "magnetic ground state among collinear orders", "method": {"name": "r²SCAN", "program": "dft", "known_error": "On insulators without a U in our tests, it told rightly whether a magnet has a net moment or is an antiferromagnet in 124 of 135, missed measured ordered moments by 0.4 μB on average, and gave an order to 9 of 22 that really have none. Its competing phases and elements may have used any of our builds. Put on one zero, their energies agreed within 0.13 meV per atom in nine of ten, but about one magnetic run in fifty ended in another state."}, "notes": ["The moments are spins alone, and a site's is that within a sphere whose radius is about 0.4 of its atom's shortest bond.", "The values with spin–orbit coupling rest on a further run, with no atom moved and the spins started along c. All the others leave it out."], "caution": "Some of these results are doubtful; see the notes after them.", "structure": {"cell": {"a": 5.116, "c": 6.22}, "sites": [["Rb", "1a", 0, 0, 0], ["Cr", "1d", "1/3", "2/3", 0.5], ["Os", "1f", "2/3", "1/3", 0.5], ["O", "6l", 0.3955, 0.0083, 0.6678]], "relaxed_in": "r²SCAN", "starting_structure": "a calculated one from the Alexandria database"}, "values": {"magnetic_order": "antiferromagnetic", "kind_of_order_is_decided_in_this_method": false, "net_moment_μB_per_formula_unit": 0.0, "site_moments_μB": {"Cr": [1.97, -1.97], "Os": [0.05, -0.05], "O": [0.11, -0.11, 0.04, -0.04]}, "with_spin_orbit": {"sizes_of_spin_moments_μB": {"Cr": 1.96}}, "without_it_on_the_same_k_points": {"sizes_of_spin_moments_μB": {"Cr": 1.97}}, "list_of_orders": [{"order": "the ground state's order (spins opposed in 2/3 of the Cr–Cr pairs at 5.11 Å and half at 6.22 Å)", "energy_meV_per_magnetic_atom": -60}, {"order": "spins opposed in 2/3 of the Cr–Cr pairs at 5.11 Å and none at 6.22 Å", "energy_meV_per_magnetic_atom": -57}, {"order": "spins opposed in 2/3 of the Cr–Cr pairs at 5.11 Å and all at 6.22 Å", "energy_meV_per_magnetic_atom": -56}, {"order": "parallel spins (0.4 μB on Os)", "energy_meV_per_magnetic_atom": 0}]}, "ground_state": {"method": "r²SCAN", "program": "dft", "energy_above_hull_meV_per_atom": 103}, "notes_on_the_results": {"notes": ["By their coarse meshes of k-points, the list's energies can be several meV off.", "The magnetic order is undecided, since the states that were compared may fill their orbitals differently. The values are for the one that ends lowest. Spins are opposed in 2/3 of the Cr–Cr pairs at 5.12 Å and in half at 6.22 Å.", "This is the lowest state found from 15 collinear starts. The list's distances and energies, per Cr, are from rougher runs with fewer k-points, on the structure relaxed from parallel spins. With the two compared states relaxed and with the full k-points, this state lies 65 meV per Cr below parallel spins. The list leaves out further states, from +0.4 up.", "This order drops a symmetry axis through the Cr and Os ions, whose partly filled d level can then take a filling of its orbitals that parallel spins may have missed. So its difference from parallel spins may not be a coupling of the spins, and the order is in doubt.", "In its magnetic order, a distortion shifts atoms by up to 0.02 Å, which is averaged out in the structure that is given. Before that averaging, Cr has 6 O at 1.90 to 1.94 Å.", "The ground state's band edges weren't searched for again with spin–orbit coupling, so its gap with that may be too wide.", "Without a U, the gap in r²SCAN of a compound with moments on an open d shell can be several times too narrow."]}}